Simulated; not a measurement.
{"material": "Ru(0001) on LiGaO₂(100) (β-NaFeO₂ structure)", "family": "metal films on oxides and halides", "design": {"metal": "Ru(0001)", "substrate": "LiGaO2(100)"}, "interface": "Ru(0001) on LiGaO₂(100) (β-NaFeO₂ structure)", "metal_structure": "hcp", "model": "A clean film on a clean face, at 0 K. It is strained to a common cell with at least six of its atoms to a layer, and never to a smaller one or a multiple of that, even where the two lattices match, so it usually meets the face at many different sites. The work of adhesion is the work to part them, or twice the metal's surface energy if that is less. The contact angle follows from it by the Young–Dupré equation.", "method": "r²SCAN+rVV10 with PAW, in the DFT code. The learned potential PET-MAD searched for the face's reconstruction and the film's placing, and DFT relaxed the lowest that it found, with the ceramic's lower half held and the film's outer layers rigid. There is no dipole correction. The search had left different reconstructions on the slab's top and its underside, and the film was laid on each. The first is the top's, and the second is the underside's, copied to the top. The work is counted from the more stable interface, which is the first, to the lower of the two bare slabs and of the two free films. The structures, the distances and the work before the sides relax are that interface's. The ceramic's surface energy is that of a slab with the lower of those two reconstructions on both sides, by r²SCAN+rVV10, with its own PAW datasets and a smooth cutoff centred on 540 eV. Each material's crystal, the ceramic's surface energy and the metal's were calculated once beforehand, and aren't among this design's timed runs. The crystals are from the DFT code, and a surface energy whose method isn't given above is from the DFT code.", "check_against_measurements": {"summary": "The work of adhesion was compared with published wetting, mostly read at second hand (Harding 1970, Ogino 1973, Li 1992, Gladkikh 2015, and others). Nearly all is of liquid drops, whose works were divided by 0.78, the median ratio of the liquids' measured tensions to the calculated surface energies. On 46 pairs, changes were 0.73 J/m² off, against 0.84 for predicting none, but changes of substrate alone were no better than predicting none, and Fe, Co and Ni on silica came out about 1 J/m² too low. So the least change is supported only for a change of metal. A single contact angle, fitted to all pairs, does better, at 0.60. Pairs that reacted in the laboratory were left out, though some are allowed here, such as Ti on MgO. The angle was not scored, and the height and the barrier are unchecked. Three pairs that were found later, on Y₂O₃ and BaTiO₃, were missed by 0.4 to 0.6 J/m², and leave those figures nearly as they are. Only 16 of the listed crystals were compared, so the rest are unchecked, as are films of Sb, Bi and compounds.", "properties": {"work of adhesion": {"bar": "missed, with an error in a change of 0.73 J/m² where at most 0.45 was allowed, and 73% of signs right where 80% were needed", "least_change_taken_as_resolved": "0.8 J/m²"}}, "failed": {"a work of adhesion's change between two substrates": "an error in a change of 0.68 J/m², against a bar of 0.45 and 0.60 for predicting no change"}}, "caution": "Some of these results are doubtful; see the notes after them.", "work_of_adhesion_J_per_m2": 1.54, "work_to_part_J_per_m2": 1.54, "work_to_part_before_sides_relax_J_per_m2": 2.95, "work_to_part_by_PET_MAD_J_per_m2": null, "given_back_as_sides_relax_J_per_m2": null, "contact_angle_degrees": 122, "metal_surface_energy_J_per_m2": 3.24, "ceramic_surface_energy_mean_of_both_faces_J_per_m2": 0.98, "first_layer_above_highest_ceramic_atom_angstrom": 2.02, "first_layer_to_nearest_ceramic_atom": {"Ru–O": {"least_angstrom": 2.08, "mean_angstrom": 2.76, "film_atoms": 10, "film_atoms_near_the_least": 4, "near_means_within_angstrom": 0.35}, "Ru–Ga": {"least_angstrom": 2.43, "mean_angstrom": 3.04, "film_atoms": 10, "film_atoms_near_the_least": 3, "near_means_within_angstrom": 0.35}, "Ru–Li": {"least_angstrom": 2.78, "mean_angstrom": 3.24, "film_atoms": 10, "film_atoms_near_the_least": 5, "near_means_within_angstrom": 0.35}}, "in_the_top_angstrom_of_a_cell_of_the_bare_face": "4 O, 2 Li and 2 Ga, for the reconstruction under the film", "area_angstrom2": 63.1, "film_principal_strains": [0.068, -0.0605], "angle_as_laid_between_film_shortest_in_plane_bond_and_face_shortest_repeat_degrees": 26.9, "k_mesh": [5, 2, 1], "electron_barrier_with_HSE06_edges_eV": 1.82, "ceramic_HSE06_gap_on_its_mesh_eV": 5.14, "barrier_range_over_the_middle_atoms_eV": 1.44, "barrier_definition": "The bulk's HSE06 conduction edge, lined up on the electrostatic potential at the slab's middle atoms, less the slab's r²SCAN+rVV10 Fermi level. The range is the span of those atoms' line-ups. That span is between single sites of a thin, relaxed slab, and isn't the mean's error. In 173 test designs the innermost atoms alone moved the mean by at most about 0.25 eV.", "crystals": ["LiGaO₂ is indexed in Pna21, with a = 5.373 Å, b = 6.331 Å, c = 4.986 Å, as DFT relaxed it. It started from the Crystallography Open Database's entry 1526802, which PET-MAD relaxed first."], "structure_relaxed_by_PET_MAD": {"cell_angstrom": [[0.0, 4.986, 0.0], [-12.663, 0.0, 0.0], [0.0, 0.0, 28.498]], "elements": ["O", "O", "Ga", "Ga", "Li", "Li", "O", "O", "O", "O", "Li", "Li", "Ga", "Ga", "O", "O", "O", "O", "Ga", "Ga", "Li", "Li", "O", "O", "O", "O", "Li", "Li", "Ga", "Ga", "O", "O", "O", "O", "Ga", "Ga", "Li", "Li", "O", "O", "O", "O", "Li", "Li", "Ga", "Ga", "O", "O", "O", "O", "Ga", "Ga", "Li", "Li", "O", "O", "O", "O", "Li", "Li", "Ga", "Ga", "O", "O", "Ru", "Ru", "Ru", "Ru", "Ru", "Ru", "Ru", "Ru", "Ru", "Ru", "Ru", "Ru", "Ru", "Ru", "Ru", "Ru", "Ru", "Ru", "Ru", "Ru", "Ru", "Ru", "Ru", "Ru", "Ru", "Ru", "Ru", "Ru", "Ru", "Ru", "Ru", "Ru", "Ru", "Ru", "Ru", "Ru", "Ru", "Ru", "Ru", "Ru"], "positions_angstrom": [[-2.401, 0.642, 5.5], [-8.732, 0.642, 5.5], [-3.971, 0.051, 6.17], [-10.302, 0.051, 6.17], [-11.949, 2.515, 5.519], [-5.618, 2.515, 5.519], [-5.557, 0.669, 5.578], [-11.888, 0.669, 5.578], [-0.811, 3.185, 6.207], [-7.142, 3.185, 6.207], [-2.34, 2.503, 5.521], [-8.672, 2.503, 5.521], [-0.82, 4.982, 6.258], [-7.151, 4.982, 6.258], [-3.992, 3.185, 6.326], [-10.323, 3.185, 6.326], [-0.87, 0.578, 8.069], [-7.202, 0.578, 8.069], [-3.97, 2.577, 8.057], [-10.301, 2.577, 8.057], [-0.788, 2.545, 7.984], [-7.119, 2.545, 7.984], [-3.9, 0.679, 8.064], [-10.231, 0.679, 8.064], [-2.444, 3.165, 8.901], [-8.775, 3.165, 8.901], [-5.544, 0.05, 8.96], [-11.876, 0.05, 8.96], [-2.368, 0.029, 8.968], [-8.699, 0.029, 8.968], [-5.466, 3.073, 9.004], [-11.798, 3.073, 9.004], [-2.373, 0.589, 10.716], [-8.699, 0.577, 10.727], [-5.552, 2.541, 10.782], [-11.893, 2.535, 10.759], [-2.418, 2.556, 10.767], [-8.744, 2.556, 10.793], [-5.635, 0.683, 10.845], [-11.966, 0.681, 10.82], [-0.757, 3.181, 11.577], [-7.067, 3.174, 11.646], [-3.969, 0.056, 11.669], [-10.323, 0.057, 11.666], [-0.847, 0.043, 11.607], [-7.179, 0.043, 11.639], [-4.066, 3.078, 11.774], [-10.422, 3.076, 11.758], [-0.888, 0.635, 13.349], [-7.245, 0.58, 13.404], [-3.946, 2.542, 13.547], [-10.442, 2.55, 13.532], [-0.798, 2.561, 13.467], [-7.122, 2.549, 13.614], [-3.845, 0.69, 13.517], [-10.282, 0.702, 13.529], [-2.369, 3.222, 14.299], [-8.924, 3.22, 14.378], [-5.536, 4.979, 14.144], [-11.955, 5.004, 14.157], [-2.298, 5.126, 14.448], [-8.749, 5.121, 14.444], [-5.37, 3.126, 14.58], [-11.938, 3.146, 14.426], [-0.732, 5.799, 16.623], [0.556, 8.26, 16.487], [-3.306, 5.813, 16.675], [-2.036, 8.249, 16.517], [-5.812, 5.835, 16.754], [-4.599, 8.304, 16.58], [-8.296, 5.816, 16.739], [-7.057, 8.371, 16.664], [-10.851, 5.824, 16.647], [-9.54, 8.291, 16.571], [-1.992, 6.764, 18.691], [-0.73, 9.163, 18.623], [-4.524, 6.814, 18.757], [-3.25, 9.175, 18.669], [-7.059, 6.82, 18.793], [-5.784, 9.198, 18.722], [-9.607, 6.79, 18.734], [-8.343, 9.186, 18.72], [0.534, 6.771, 18.683], [-10.875, 9.175, 18.643], [-0.732, 5.878, 20.87], [0.535, 8.372, 20.87], [-3.264, 5.878, 20.87], [-1.998, 8.372, 20.87], [-5.797, 5.878, 20.87], [-4.53, 8.372, 20.87], [-8.329, 5.878, 20.87], [-7.063, 8.372, 20.87], [-10.862, 5.878, 20.87], [-9.595, 8.372, 20.87], [-1.998, 6.709, 22.998], [-0.732, 9.202, 22.998], [-4.53, 6.709, 22.998], [-3.264, 9.202, 22.998], [-7.063, 6.709, 22.998], [-5.797, 9.202, 22.998], [-9.595, 6.709, 22.998], [-8.329, 9.202, 22.998], [0.535, 6.709, 22.998], [-10.862, 9.202, 22.998]]}, "structure_relaxed_by_DFT": {"cell_angstrom": [[0.0, 4.986, 0.0], [-12.663, 0.0, 0.0], [0.0, 0.0, 28.498]], "elements": ["O", "O", "Ga", "Ga", "Li", "Li", "O", "O", "O", "O", "Li", "Li", "Ga", "Ga", "O", "O", "O", "O", "Ga", "Ga", "Li", "Li", "O", "O", "O", "O", "Li", "Li", "Ga", "Ga", "O", "O", "O", "O", "Ga", "Ga", "Li", "Li", "O", "O", "O", "O", "Li", "Li", "Ga", "Ga", "O", "O", "O", "O", "Ga", "Ga", "Li", "Li", "O", "O", "O", "O", "Li", "Li", "Ga", "Ga", "O", "O", "Ru", "Ru", "Ru", "Ru", "Ru", "Ru", "Ru", "Ru", "Ru", "Ru", "Ru", "Ru", "Ru", "Ru", "Ru", "Ru", "Ru", "Ru", "Ru", "Ru", "Ru", "Ru", "Ru", "Ru", "Ru", "Ru", "Ru", "Ru", "Ru", "Ru", "Ru", "Ru", "Ru", "Ru", "Ru", "Ru", "Ru", "Ru", "Ru", "Ru"], "positions_angstrom": [[-2.401, 0.642, 5.5], [-8.732, 0.642, 5.5], [-3.971, 0.051, 6.17], [-10.302, 0.051, 6.17], [-11.949, 2.515, 5.519], [-5.618, 2.515, 5.519], [-5.557, 0.669, 5.578], [-11.888, 0.669, 5.578], [-0.811, 3.185, 6.207], [-7.142, 3.185, 6.207], [-2.34, 2.503, 5.521], [-8.672, 2.503, 5.521], [-0.82, 4.982, 6.258], [-7.151, 4.982, 6.258], [-3.992, 3.185, 6.326], [-10.323, 3.185, 6.326], [-0.87, 0.578, 8.069], [-7.202, 0.578, 8.069], [-3.97, 2.577, 8.057], [-10.301, 2.577, 8.057], [-0.788, 2.545, 7.984], [-7.119, 2.545, 7.984], [-3.9, 0.679, 8.064], [-10.231, 0.679, 8.064], [-2.444, 3.165, 8.901], [-8.775, 3.165, 8.901], [-5.544, 0.05, 8.96], [-11.876, 0.05, 8.96], [-2.368, 0.029, 8.968], [-8.699, 0.029, 8.968], [-5.466, 3.073, 9.004], [-11.798, 3.073, 9.004], [-2.376, 0.597, 10.708], [-8.707, 0.586, 10.717], [-5.554, 2.533, 10.774], [-11.894, 2.534, 10.759], [-2.425, 2.558, 10.782], [-8.753, 2.556, 10.793], [-5.632, 0.678, 10.817], [-11.965, 0.681, 10.81], [-0.76, 3.185, 11.567], [-7.076, 3.172, 11.619], [-3.972, 0.056, 11.651], [-10.326, 0.062, 11.662], [-0.85, 0.046, 11.597], [-7.179, 0.04, 11.606], [-4.084, 3.089, 11.769], [-10.42, 3.088, 11.742], [-0.89, 0.646, 13.327], [-7.228, 0.592, 13.353], [-3.968, 2.534, 13.541], [-10.431, 2.558, 13.518], [-0.802, 2.569, 13.459], [-7.146, 2.546, 13.553], [-3.865, 0.69, 13.485], [-10.287, 0.71, 13.526], [-2.392, 3.228, 14.274], [-8.916, 3.237, 14.362], [-5.542, 4.948, 14.071], [-11.963, 5.002, 14.106], [-2.312, 5.127, 14.416], [-8.72, 5.14, 14.411], [-5.401, 3.112, 14.586], [-11.922, 3.153, 14.416], [-0.736, 5.819, 16.594], [0.559, 8.278, 16.487], [-3.28, 5.826, 16.653], [-2.034, 8.278, 16.52], [-5.795, 5.875, 16.682], [-4.573, 8.326, 16.578], [-8.308, 5.82, 16.709], [-7.048, 8.369, 16.631], [-10.845, 5.84, 16.611], [-9.538, 8.307, 16.562], [-1.987, 6.759, 18.655], [-0.722, 9.212, 18.591], [-4.519, 6.783, 18.694], [-3.253, 9.222, 18.63], [-7.056, 6.79, 18.717], [-5.785, 9.253, 18.643], [-9.601, 6.78, 18.684], [-8.334, 9.226, 18.651], [0.534, 6.762, 18.626], [-10.868, 9.215, 18.598], [-0.727, 5.875, 20.779], [0.539, 8.368, 20.779], [-3.26, 5.875, 20.779], [-1.994, 8.368, 20.779], [-5.792, 5.875, 20.779], [-4.526, 8.368, 20.779], [-8.325, 5.875, 20.779], [-7.059, 8.368, 20.779], [-10.857, 5.875, 20.779], [-9.591, 8.368, 20.779], [-1.994, 6.706, 22.907], [-0.727, 9.199, 22.907], [-4.526, 6.706, 22.907], [-3.26, 9.199, 22.907], [-7.059, 6.706, 22.907], [-5.792, 9.199, 22.907], [-9.591, 6.706, 22.907], [-8.325, 9.199, 22.907], [0.539, 6.706, 22.907], [-10.857, 9.199, 22.907]]}, "notes_on_the_results": {"warnings": ["The ceramic's top, from which the height is taken, is at its highest O, and 0.24 Å above the bare face's. Of the atoms in its outer 1 Å, 2 of 8 O have risen by 0.11 to 0.24 Å, 2 of 4 Ga have risen by 0.45 Å and 2 of 4 Li have sunk by 0.18 to 0.22 Å. The rest have kept their heights within 0.1 Å.", "The film lies on a reconstruction that, when bare, is 0.67 J/m² above the other. The work to part assumes that the face has time to rebuild as it's bared, and would be 2.21 J/m² if it hadn't. A film that is laid cold may stay on the lower reconstruction, where it takes 0.91 J/m² to part.", "The face's reconstructions come from short searches, so the film or the bare face may prefer yet another."], "why_null": "work_to_part_by_PET_MAD_J_per_m2 and given_back_as_sides_relax_J_per_m2 weren't calculated for the slabs that give the work to part."}, "run_times": ["search of a film's placings with PET-MAD (104 atoms): 91 s on 16 vCPUs (AMD EPYC).", "r²SCAN+rVV10 relaxation of a slab, 5 runs (40 to 104 atoms): 50 to 405 s each on 16 vCPUs (AMD EPYC, Intel Xeon).", "r²SCAN+rVV10 single point of a bare slab, 2 runs (64 atoms): 30 to 37 s each on 16 vCPUs (AMD EPYC, Intel Xeon).", "r²SCAN+rVV10 single point of a bare film in the DFT code, 2 runs (40 atoms): 46 to 74 s each on 16 vCPUs (Intel Xeon).", "r²SCAN+rVV10 single point of a joined cell, 2 runs (104 atoms): 56 to 80 s each on 16 vCPUs (AMD EPYC, Intel Xeon).", "r²SCAN+rVV10 single point of a crystal (16 atoms): 12 s on 16 vCPUs (Intel Xeon).", "HSE06 single point of a crystal (16 atoms): 16 s on 16 vCPUs (AMD EPYC).", "search of a film's placings with PET-MAD (104 atoms): 70 s on 16 vCPUs (AMD EPYC).", "r²SCAN+rVV10 relaxation of a joined cell (104 atoms): 342 s on 16 vCPUs (Intel Xeon).", "r²SCAN+rVV10 relaxation of a bare slab, 2 runs (64 atoms): 60 to 127 s each on 16 vCPUs (AMD EPYC, Intel Xeon).", "r²SCAN+rVV10 relaxation of a bare film in the DFT code, 2 runs (40 atoms): 83 to 151 s each on 16 vCPUs (AMD EPYC, Intel Xeon)."]}